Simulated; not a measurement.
{"formula": "YRu2Si2", "space_group": "I4/mmm", "property": "vacancy", "of": {"defect": "Si vacancy", "charge": 0}, "method": {"name": "r²SCAN supercell, relaxed in a fixed cell", "program": "dft", "known_error": "In 25 pure metals the vacancy's energy was 0.3 eV from the measured one on average and up to 1.1 eV off; no alloy or metallic compound was checked, and of magnetic compounds only two oxides, whose O vacancies were 0.3 and 0.9 eV too high."}, "notes": ["It is in a supercell of 50 atoms that repeats every 9.3 Å.", "In the compound the chemical potential of Si is at most its element's, and wherever it is lower, the vacancy costs less by as much."], "values": {"formation_energy_with_its_atom_put_in_its_element_eV": 4.91, "the_same_with_no_atom_moved_eV": 5.08, "element_as": "Si (space group Fd-3m)", "change_of_net_moment_muB": 0.0}, "structure": {"cell": {"a": 4.166, "c": 9.533}, "sites": [["Y", "2a", 0, 0, 0], ["Ru", "4d", 0, 0.5, 0.25], ["Si", "4e", 0, 0, 0.367]], "relaxed_in": "r²SCAN", "starting_structure": "a calculated one from the Materials Project"}, "ground_state": {"method": "r²SCAN", "program": "dft", "energy_above_hull_meV_per_atom": 0, "magnetic_order": "none"}, "notes_on_the_results": {"notes": ["Relaxing moves the nearest atoms: 4 Ru by up to 0.19 Å inwards; 1 Si by 0.01 Å outwards.", "A learned potential (PET-OMat) gave DFT its first guess, and found no other low minimum by pushing the atoms around this vacancy."]}, "run_times": {"this_property": ["The learned potential PET-OMat, relaxations of a supercell with a vacancy (49 atoms, 1 defect position): 21 s on 16 vCPUs (Intel Xeon).", "r²SCAN relaxation in a fixed cell, 2 runs (3×3×3 k-mesh): 45 s (50 atoms, 4 steps) and 75 s (49 atoms, 8 steps) on 16 vCPUs (AMD EPYC).", "r²SCAN single point, 5 runs: from 19 s (5 atoms, 2,000 k-points) to 3.0 min (49 atoms, 200 k-points) on 16 vCPUs (AMD EPYC), summing to 7.2 min.", "r²SCAN single point (5 atoms, 270 k-points): 7 s on 4 vCPUs (AMD EPYC).", "Together these used 2.6 vCPU-hours.", "Its runs, timed or not, include those on the perfect crystal, but not any shared ones behind its element's energy."]}}